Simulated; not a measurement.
{"material": "5 layers of GaS, stacked as AbbA CaaC AbbA CaaC AbbA", "series": ["5 layers of GaS: the stacking changes", "GaS in alternating (ABA) stacking: the number of layers changes"], "method": "Plane-wave PAW DFT in VASP, with static nuclei and a dipole correction, for a free-standing stack. It's relaxed in r²SCAN+rVV10 at 480 eV and 12×12 k-points, and again in each of rev-vdW-DF2, optB86b-vdW and LDA, on that method's own lattice. The lattice is the lone layer's. HSE06-D3(BJ) gives single points on the r²SCAN+rVV10 structures, at 350 eV and 6×6 k-points. Levels are generalised Kohn–Sham ones, on the mesh and the lines of symmetry, or for HSE06 on its mesh and at the main method's edges and valleys. Spin–orbit coupling is left out unless it's named, and starts with spin were tried in r²SCAN+rVV10. Each layer's type of structure is assumed, and it may never have been made in that form. The stacking is chosen, and keeps its threefold symmetry. It needn't be the lowest. The FFT grids are set by hand, so that compared runs share them, and VASP warns wherever one is under its accurate size.", "definitions": "A stacking's letters are its planes' sites from the bottom, with capitals for the anions and a space between layers. Two layers are parallel if the sites run the same way from the first plane of each to its second. The binding energy is against the layers alone on the same lattice, per area of one interface, and a spacing is between the facing planes of atoms. The potential's step is the electrostatic potential in the vacuum above less that below, and so is positive where the dipole points up. An electron's vacuum level is that much higher below than above. The polarisation is the dipole per area, which is ε₀ times the step. The moved electrons are those that cross the middle of a gap as the layers are put together.", "known_errors": ["Against measurements, r²SCAN+rVV10's mean absolute error, as a share of their mean, is 16% for the steps of BN's and four dichalcogenides' parallel stacks of 2 to 6 layers (chiefly Wang et al., arXiv:2108.07659, and Cao et al., arXiv:2407.20303; 14 values, mostly too low; 18% in changes between like cases, with 13 of 16 the right way; mark met); 0.3% for hexagonal layers' lattice constants, against their bulk crystals' (11 values, mostly too high; 2.2% in changes between like cases, with 53 of 53 the right way; mark met); 1.6% for the distances between layers' middles, against their bulk crystals' (13 values, mostly too high; 3.4% in changes between like cases, with 67 of 67 the right way; mark met). The marks are our own, and were set beforehand.", "r²SCAN+rVV10's steps are 10% off measured ones in bilayers and 20% in thicker stacks, for BN and dichalcogenides. It puts MoS₂'s above those of WS₂, MoSe₂ and WSe₂, where the one study of all four puts it lowest.", "The LDA has no long-range dispersion. Its binding energies in an early sample of bilayers differ from r²SCAN+rVV10's by 34% (144 cases, mostly below, and 50% at worst).", "Band edges and gaps weren't checked against measurements. These methods' gaps, HSE06's included, are usually under a free layer's quasiparticle gap."], "layers": [{"layer": "GaS", "structure": "of GaSe's type", "r²SCAN+rVV10": {"own_lattice_constant_A": 3.576, "strain_percent": 0.0, "size_of_its_own_step_V": 0.0}}], "each_layer_against_the_one_below": ["parallel", "parallel", "parallel", "parallel"], "lattice_constant_A": {"r²SCAN+rVV10": 3.576, "rev-vdW-DF2": 3.6, "optB86b-vdW": 3.592, "LDA": 3.532}, "binding_energy_meV_per_A2": {"r²SCAN+rVV10": 15.6, "LDA": 8.46}, "spacings_from_the_bottom_A": {"r²SCAN+rVV10": [3.19, 3.18, 3.18, 3.19], "rev-vdW-DF2": [3.129, 3.132, 3.132, 3.129], "optB86b-vdW": [3.128, 3.128, 3.128, 3.128], "LDA": [3.024, 3.017, 3.017, 3.024]}, "potential's_step_mV": {"r²SCAN+rVV10": 0.0, "rev-vdW-DF2": 0.0, "optB86b-vdW": 0.0, "LDA": 0.0, "HSE06-D3(BJ)": 0.0}, "methods_agree_on_its_sign": "too small to tell", "polarisation_pC_per_m": {"r²SCAN+rVV10": 0.0, "rev-vdW-DF2": 0.0, "optB86b-vdW": 0.0, "LDA": 0.0, "HSE06-D3(BJ)": 0.0}, "rise_of_the_mean_potential_at_the_atoms_from_each_layer_to_the_next_mV": {"r²SCAN+rVV10": [16.9, -10.8, 10.8, -16.9], "rev-vdW-DF2": [22.7, -16.1, 16.1, -22.7], "rev-vdW-DF2 with spin–orbit coupling": [22.6, -16.1, 16.1, -22.6], "optB86b-vdW": [21.6, -15.2, 15.2, -21.6], "LDA": [29.1, -24.1, 24.1, -29.1], "HSE06": [13.9, -6.8, 6.8, -13.9]}, "electrons_moved_up_across_each_gap_1e12_per_cm2": {"r²SCAN+rVV10": [-0.54, 0.54, -0.54, 0.54]}, "gap_eV": {"r²SCAN+rVV10": 2.04, "rev-vdW-DF2": 1.685, "rev-vdW-DF2 with spin–orbit coupling": 1.684, "optB86b-vdW": 1.749, "LDA": 1.557, "HSE06": 2.519}, "valence_and_conduction_edges_against_the_vacuum_above_eV": {"r²SCAN+rVV10": [-5.924, -3.883], "rev-vdW-DF2": [-5.88, -4.195], "rev-vdW-DF2 with spin–orbit coupling": [-5.878, -4.194], "optB86b-vdW": [-5.853, -4.104], "LDA": [-5.76, -4.203], "HSE06": [-6.226, -3.707]}, "their_places": {"r²SCAN+rVV10": ["Γ, with 8%, 25%, 34%, 25% and 8% on the layers from the bottom", "M, with 3%, 22%, 52%, 22% and 3% on the layers from the bottom"], "rev-vdW-DF2 with spin–orbit coupling": ["0.03 of the way from Γ to K, with 9%, 25%, 33%, 25% and 9% on the layers from the bottom", "Γ, with 13%, 23%, 27%, 23% and 13% on the layers from the bottom"], "HSE06": ["Γ, with 8%, 25%, 34%, 25% and 8% on the layers from the bottom", "M, with 3%, 22%, 49%, 22% and 3% on the layers from the bottom"]}, "r²SCAN+rVV10_structure": {"cell_A": [[3.0972, -1.7882, 0.0], [3.0972, 1.7882, 0.0], [0.0, 0.0, 50.0]], "fractional_positions": {"S": "0.0000 0.0000 0.1432; 0.0000 0.0000 0.2350; 0.6667 0.6667 0.2988; 0.6667 0.6667 0.3905; 0.0000 0.0000 0.4541; 0.0000 0.0000 0.5459; 0.6667 0.6667 0.6095; 0.6667 0.6667 0.7012; 0.0000 0.0000 0.7650; 0.0000 0.0000 0.8568", "Ga": "0.3333 0.3333 0.1647; 0.3333 0.3333 0.2135; 0.0000 0.0000 0.3203; 0.0000 0.0000 0.3690; 0.3333 0.3333 0.4756; 0.3333 0.3333 0.5244; 0.0000 0.0000 0.6310; 0.0000 0.0000 0.6797; 0.3333 0.3333 0.7865; 0.3333 0.3333 0.8353"}}, "run_times": ["r²SCAN+rVV10 relaxation in VASP, 2 runs (4 atoms): 421 to 464 s each on 8 vCPUs (AMD EPYC).", "r²SCAN+rVV10 relaxation in VASP, 2 runs (20 atoms): 478 to 2,362 s each on 32 vCPUs (AMD EPYC).", "r²SCAN+rVV10 relaxation in VASP (4 atoms): 280 s on 16 vCPUs (AMD EPYC).", "r²SCAN+rVV10 single point and bands in VASP (20 atoms): 1,246 s on 32 vCPUs (AMD EPYC).", "rev-vdW-DF2 relaxation in VASP, 2 runs (4 atoms): 166 to 238 s each on 8 vCPUs (Intel Xeon).", "rev-vdW-DF2 relaxation in VASP, 2 runs (20 atoms): 1,056 to 2,083 s each on 16 vCPUs (AMD EPYC).", "rev-vdW-DF2 single point and bands in VASP (20 atoms): 546 s on 32 vCPUs (AMD EPYC).", "rev-vdW-DF2 single point and bands with spin–orbit coupling in VASP (20 atoms): 3,505 s on 32 vCPUs (AMD EPYC).", "optB86b-vdW relaxation in VASP, 2 runs (4 atoms): 113 to 241 s each on 8 vCPUs (AMD EPYC).", "optB86b-vdW relaxation in VASP, 2 runs (20 atoms): 1,854 to 3,584 s each on 16 vCPUs (AMD EPYC).", "optB86b-vdW single point and bands in VASP (20 atoms): 773 s on 32 vCPUs (AMD EPYC).", "LDA relaxation in VASP, 2 runs (4 atoms): 93 to 111 s each on 8 vCPUs (AMD EPYC, Intel Xeon).", "LDA relaxation in VASP (20 atoms): 3,025 s on 16 vCPUs (AMD EPYC).", "LDA single point and bands in VASP (20 atoms): 556 s on 32 vCPUs (Intel Xeon).", "r²SCAN+rVV10 single points with spin in VASP (20 atoms): 6,185 s on 32 vCPUs (AMD EPYC).", "r²SCAN+rVV10 single points of the layers, together and alone, in VASP (20 atoms): 1,022 s on 32 vCPUs (AMD EPYC).", "HSE06-D3(BJ) single point in VASP (20 atoms): 4,635 s on 32 vCPUs (AMD EPYC)."]}